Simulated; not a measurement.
{"formula": "ZnSnP2", "space_group": "I-42d", "property": "the electronic and static permittivities, Born charges and optical vibrations at Γ", "method": {"name": "a repeat of the dielectric response, starting from the crystal as relaxed in r²SCAN", "program": "VASP 6.6.1", "run_in": "r²SCAN", "the_first_calculation_was_run_in": "r²SCAN", "as_run": ["VASP calculated the response to a field from finite fields, and the vibrations at Γ from displacements in r²SCAN, for the crystal as our DFT code relaxed it."], "by_quantity": ["birefringence: r²SCAN, of the electrons alone, at long wavelengths; in size", "refractive index: r²SCAN, of the electrons alone, at long wavelengths"], "the_first_calculation_in_general": "Perturbation theory gives the electronic permittivity and, except in most magnets, the Born charges. Where it can't take the ground state's functional, another stands in. Harmonic vibrations give the ions' part. Against measurements, r²SCAN's electronic permittivity was typically 5% off (HSE06's 2%), at worst 31% high or 66% low, and the top frequency 3%. Across 120 crystals, r²SCAN's static permittivity was typically 4% off below 20, and 21% above. Our DFT code gives the electrons' response and force constants. A repeat uses VASP. Our own scripts take slopes where runs give only forces or Berry phases, impose symmetry and sum rules, find the modes, and apply Gonze and Lee's formulas.", "caveats": ["VASP's response to a field is on a fixed k-mesh, and unlike our DFT code's has no test of its own error."]}, "notes": ["VASP calculated the response to a field from finite fields, and the vibrations at Γ from displacements in r²SCAN, for the crystal as our DFT code relaxed it.", "VASP's response to a field is on a fixed k-mesh, and unlike our DFT code's has no test of its own error. We set its finite fields up to 2.5 times as strong as those from which VASP warns of tunnelling."], "structure": {"cell": {"a": 5.651, "c": 11.324}, "sites": [["Zn", "4a", 0, 0, 0], ["Sn", "4b", 0, 0, 0.5], ["P", "8d", 0.2283, 0.25, 0.125]], "relaxed_in": "r²SCAN", "starting_structure": "a calculated one from the Materials Project"}, "values": {"electronic_permittivity": 10.47, "static_permittivity": 12.8, "refractive_index": 3.236, "birefringence": 0.01, "lowest_optical_vibration_at_Γ_in_cm⁻¹": 86, "highest_vibration_at_Γ_without_the_longitudinal_shift_in_cm⁻¹": 356, "highest_vibration_at_Γ_with_the_longitudinal_shift_in_cm⁻¹": 360}, "notes_on_the_results": {"notes": ["Electronic permittivity ε∞, with the ions held: 10.45 in the plane of a and b and 10.52 along c, with a mean of 10.47. Well below the gap and above the vibrations, the mean gives a refractive index of 3.236, and the birefringence is 0.010, with the higher index for a field along c.", "Born charges in e, as means over directions: Zn +1.74, Sn +2.59, P −2.16.", "Static permittivity, with the ions free and the cell held: 12.7 in the plane of a and b and 12.9 along c, with a mean of 12.8. Of the 2.28 that the ions add to the mean, 0.83 comes from the vibration at 310 cm⁻¹ (kinetic energy 78% P and 18% Zn), 0.74 from that at 314 cm⁻¹ (73% P and 18% Zn) and 0.45 from that at 324 cm⁻¹ (81% P and 14% Sn). The polar vibrations' mean frequency, weighted by what each adds and taken over inverse squares, is 316 cm⁻¹. That leaves out those under 310 cm⁻¹, which together add only 0.09.", "Optical vibrations at Γ, without the longitudinal shift, in cm⁻¹: 86* (×2), 102*, 105, 117* (×2), 174* (×2), 202, 302, 305, 310* (×2), 314*, 324* (×2), 335* (×2), 337, 353, 356*. Those marked * are infrared-active. The lowest one's kinetic energy is 48% Sn, 36% Zn and 16% P, and the highest one's 89% P. With the field that a long polar wave brings, the highest frequency in any direction is 360 cm⁻¹, and that vibration's kinetic energy is 86% P and 14% Sn."]}, "run_times": {"this_calculation": ["VASP, r²SCAN finite-field permittivity and Born charges with their ground state (8 atoms, 6×6×6 k-mesh): 4.5 h on 16 vCPUs (AMD EPYC).", "VASP, r²SCAN forces in one displaced cell for Γ phonons, 12 runs (8 atoms, 147 k-points): 1.7 to 4.1 min each on 16 vCPUs, summing to 34 min.", "Together these used 81 vCPU-hours."]}}